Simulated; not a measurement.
{"formula": "Nb3SI4Cl3", "space_group": "P3m1", "property": "Bader charges", "method": {"name": "r²SCAN+rVV10, with Bader's analysis of the density", "program": "our DFT code", "known_error": "In our tests on over 100 crystals, our DFT code's and VASP's mean charges of an element differed by 0.01 e in the median, and by about 0.3 e at most, in perchlorates, where our DFT code's match a calculation with all the electrons."}, "notes": ["A Bader charge is not an oxidation state: in a salt it's usually smaller, and in an alloy it also counts how the atoms share the space.", "Our own script averages the atoms' charges, and gives any maximum of the density on a bond between two like atoms of a non-metal or metalloid to those atoms.", "The values leave out spin–orbit coupling."], "caution": "The crystal's structure or ground state is in some doubt; see the notes after the results.", "values": {"mean_charges_e": {"Nb": 1.51, "S": -0.88, "I": -0.46, "Cl": -0.6}, "mean_basin_volumes_Å3": {"Nb": 14.1, "S": 26.2, "I": 38.1, "Cl": 28.0}}, "structure": {"cell": {"a": 7.382, "c": 6.464}, "sites": [["Nb", "3d", 0.129, 0.871, 0], ["S", "1a", 0, 0, 0.2698], ["I", "1b", "1/3", "2/3", 0.7635], ["I", "3d", 0.5035, 0.4965, 0.2432], ["Cl", "3d", 0.8416, 0.1584, 0.7592]], "relaxed_in": "r²SCAN+rVV10", "starting_structure": "a calculated one, made by putting other elements into a structure from the Materials Project or the Crystallography Open Database and relaxing it with the learned potential PET-OMat"}, "ground_state": {"method": "r²SCAN+rVV10", "program": "our DFT code", "energy_above_hull_meV_per_atom": 1, "magnetic_order": "none"}, "notes_on_the_results": {"notes": ["The remaining notes are on the crystal's structure and ground state.", "At its size, the gap in r²SCAN+rVV10 is typically 20 to 40% too narrow, by our tests, and can be under half the real one."]}, "run_times": {"this_property": ["Our DFT code, r²SCAN+rVV10 single point with Bader charges (11 atoms, 150 k-points): 50 s on 4 vCPUs (Intel Xeon)."]}}